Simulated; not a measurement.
{"formula": "La3Ga2Si4", "space_group": "C2/m", "property": "relaxed structure and formation energy", "method": {"name": "r²SCAN", "program": "dft", "known_error": "On alloys and other crystals with few anions or none in our tests, it missed measured formation enthalpies by 0.05 eV per atom and volumes by 1.5% on average. Its competing phases and elements may have used any of our builds. Put on one zero, their energies agreed within 0.13 meV per atom in nine of ten, but about one magnetic run in fifty ended in another state."}, "notes": ["A learned potential took the relaxation's first steps, and DFT finished it. No distortion of lower symmetry was looked for, except any that an order of spins or orbitals brings, so the crystal may be unstable against one.", "The hull is built from a list of measured and predicted phases of these elements, in the same method. Most of those were relaxed by a learned potential and then loosely by DFT, which in a few left the potential's cell as it was.", "The states at the Fermi level are averaged over about 0.1 eV.", "A label such as La1 counts that element's sites, in the structure's order.", "The formation energy is relative to double hcp La, α-Ga and diamond Si.", "Our list of phases has no other structure of this formula, so none was compared."], "structure": {"cell": {"a": 11.497, "b": 4.164, "c": 8.444, "beta": 95.86}, "sites": [["La", "2a", 0, 0, 0], ["La", "4i", 0.3343, 0, 0.3317], ["Ga", "4i", 0.3735, 0, 0.707], ["Si", "4i", 0.0428, 0, 0.3787], ["Si", "4i", 0.2877, 0, 0.959]], "relaxed_in": "r²SCAN", "before_relaxation": {"source": "a calculated one from the Alexandria database", "space_group": "C2/m", "cell": {"a": 11.355, "b": 4.222, "c": 8.429, "beta": 98.17}, "sites": [["La", "2a", 0, 0, 0], ["La", "4i", 0.3344, 0, 0.33], ["Ga", "4i", 0.3866, 0, 0.7216], ["Si", "4i", 0.0558, 0, 0.3911], ["Si", "4i", 0.2774, 0, 0.951]]}}, "values": {"formation_energy_eV_per_atom": -0.751, "energy_above_hull_meV_per_atom": 24, "cohesive_energy_eV_per_atom": 4.77, "band_gap_eV": 0.0, "states_at_fermi_level_per_eV_per_atom": 0.46, "unenhanced_sommerfeld_coefficient_mJ_per_K2_per_mol_of_atoms": 1.08, "density_g_per_cm3": 5.52, "volume_Å3_per_atom": 22.34, "magnetic_order": "none", "dimensions_of_bonding": 3, "is_polar": false, "nearest_neighbours_Å": {"Si–Si": 2.36, "Ga–Si": 2.43, "La–Si": 3.14}, "neighbours": {"La1": "8 Si (2 at 3.19, 4 at 3.20 and 2 at 3.36 Å) and 4 Ga at 3.44 Å", "La2": "8 Si (1 at 3.14, 2 at 3.17 and 5 at 3.41 Å) and 4 Ga (3 at 3.16 and 1 at 3.41 Å)", "Ga": "3 Si (2 at 2.43 and 1 at 2.44 Å) and 6 La (3 at 3.16, 1 at 3.41 and 2 at 3.44 Å)", "Si1": "1 Si at 2.36 Å, 2 Ga at 2.43 Å and 6 La (2 at 3.17, 1 at 3.19 and 3 at 3.41 Å)", "Si2": "2 Si at 2.39 Å, 1 Ga at 2.44 Å and 6 La at 3.14 to 3.41 Å"}, "lowest_mixture_of_other_formulas": [{"formula": "LaGaSi", "space_group": "I4_1md", "share_of_atoms": 0.667, "formation_energy_eV_per_atom": -0.81, "structure_is_from": "the Materials Project"}, {"formula": "LaSi2", "space_group": "I4_1/amd", "share_of_atoms": 0.333, "formation_energy_eV_per_atom": -0.705, "structure_is_from": "the Materials Project"}], "energy_above_that_mixture_meV_per_atom": 24}, "notes_on_the_results": {"notes": ["No lower state came from starting with parallel or opposed spins."]}, "run_times": {"relaxation_and_ground_state": ["The learned potential PET-MAD, first guess at the structure, which DFT may not use (9 atoms): 16 s on 4 vCPUs (AMD EPYC).", "r²SCAN single point, 4 runs (9 atoms): from 10 s (162 k-points, light settings) to 19 s (240 k-points, light settings) on 4 vCPUs (AMD EPYC), summing to 59 s.", "r²SCAN single point, 9 runs: from 7 s (9 atoms, 162 k-points, spin-polarised, light settings) to 16 s (18 atoms, 120 k-points, spin-polarised, light settings) on 16 vCPUs (AMD EPYC), summing to 95 s.", "r²SCAN relaxation, 2 runs (9 atoms): 17 s (480 k-points, 4 steps) and 19 s (200 k-points, 10 steps) on 16 vCPUs (AMD EPYC).", "r²SCAN single point with band energies (9 atoms, 240 k-points, bands at 314 k-points): 15 s on 16 vCPUs (AMD EPYC).", "Together these used 44 vCPU-minutes."]}}